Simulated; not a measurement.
{"formula": "NH5VSe2O7", "space_group": "P2_1/m", "property": "altermagnetism and spin splitting", "method": {"name": "r²SCAN+U (U = 1 eV on V)", "program": "dft", "known_error": "Its classing of a given order agreed with a second analysis for all 137 antiferromagnets in our tests, so it is as sure as the calculated order and structure."}, "notes": ["These values belong to the calculated collinear order, which may well not be the real one, and another order would have others.", "The remaining notes are on the crystal's structure and ground state.", "r²SCAN+U can choose the wrong magnetic order, or give one to a crystal that really has none.", "A U can give moments to a compound with one d electron that really has none, as it does the metal SrVO₃, and VO₂, whose ions really pair."], "structure": {"cell": {"a": 4.008, "b": 10.526, "c": 7.909, "beta": 97.97}, "sites": [["N", "2e", 0.3563, 0.25, 0.9838], ["H", "2a", 0, 0, 0], ["H", "2e", 0.1894, 0.25, 0.8735], ["H", "2e", 0.2274, 0.25, 0.0869], ["H", "4f", 0.5049, 0.17, 0.9824], ["V", "2e", 0.9255, 0.25, 0.4553], ["Se", "4f", 0.207, 0.508, 0.3085], ["O", "2e", 0.5222, 0.25, 0.4635], ["O", "4f", 0.0414, 0.6244, 0.7285], ["O", "4f", 0.0728, 0.1174, 0.6319], ["O", "4f", 0.2094, 0.5517, 0.1006]], "relaxed_in": "r²SCAN+U (U = 1 eV on V)", "starting_structure": "a measured one from the Crystallography Open Database"}, "values": {"is_altermagnet": false, "largest_spin_moment_within_a_sphere_μB": 0.72}, "ground_state": {"method": "r²SCAN+U", "program": "dft", "energy_above_hull_meV_per_atom": 60, "magnetic_order": "antiferromagnetic"}, "notes_on_the_results": {"notes": ["In the calculated order, spins are parallel out to 4.01 Å, and opposed in all of the V–V pairs at 5.33 Å and in all at 6.36 Å. The real crystal's pattern can be another.", "It isn't an altermagnet, since an inversion takes one spin's atoms to the other's, which makes the two spins' bands the same at every k-point. None of the orders that were searched is one."]}}